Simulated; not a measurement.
{"formula": "Bi12SiO20", "space_group": "I23", "property": "the elastic constants, and the bulk, shear and Young's moduli", "method": {"name": "small strains, starting from the crystal as relaxed in r²SCAN+rVV10", "program": "our DFT code", "run_in": "r²SCAN+rVV10", "as_run": ["Our DFT code strained the relaxed crystal, in r²SCAN+rVV10."], "in_general": "The cell is strained slightly along each independent direction, its atoms are relaxed, and the elastic constants are read from the stresses, in the ground state's own method and magnetic order. The moduli are Hill's means for a dense polycrystal at 0 K. They say how a perfect crystal gives at first, and nothing of when it yields or breaks. Our DFT code, VASP or ABINIT gives the forces and stresses, and our own scripts fit the constants to them. Outside our DFT code they also relax the atoms, and they correct VASP's stress for its cutoff."}, "notes": ["Our DFT code strained the relaxed crystal, in r²SCAN+rVV10."], "values": {"bulk_modulus_in_GPa": 70, "shear_modulus_in_GPa": 36, "Young's_modulus_in_GPa": 92}, "structure": {"cell": {"a": 10.07}, "sites": [["Bi", "24f", 0.0152, 0.175, 0.3184], ["Si", "2a", 0, 0, 0], ["O", "8c", 0.1976, 0.1976, 0.1976], ["O", "8c", 0.4055, 0.4055, 0.4055], ["O", "24f", 0.0134, 0.3666, 0.7534]], "relaxed_in": "r²SCAN+rVV10", "starting_structure": "a measured one from the Crystallography Open Database"}, "notes_on_the_results": {"notes": ["Elastic constants in GPa (atoms relaxed under strains of about 1%): C₁₁ = 143, C₁₂ = 33.9, C₄₄ = 27.2.", "A polycrystal, by Hill's mean: bulk modulus 70.1 GPa, shear modulus 36.0 GPa, Young's modulus 92.2 GPa, Poisson's ratio 0.28."]}, "run_times": {"this_calculation": ["Our DFT code, r²SCAN+rVV10 relaxation in a fixed cell for the elastic constants, 3 runs (33 atoms, 32 k-points): from 31 s (1 step) to 3.4 min (9 steps) on 16 vCPUs, summing to 6.8 min."]}}